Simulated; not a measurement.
{"formula": "LiYbW2O8", "space_group": "P2/c", "property": "orbital make-up of the electronic states", "method": {"name": "r²SCAN, with Löwdin's projections of the states", "program": "our DFT code", "known_error": "In our tests on 61 crystals, our DFT code and VASP agreed within 0.05 eV on a centre and 1 point on a share nine times in ten, but another choice of orbitals often changes a share by 10 to 60% of itself, and typically moves a centre by 0.1 eV, or by 0.3 for an early metal's d and 0.7 for a metal's p."}, "notes": ["Our DFT code projects the states on free atoms' orbitals, made orthogonal by Löwdin's method, and our own script averages over energy, so counts and shares are approximate.", "A shell's centre is the mean energy of the middle 80% of its filled states, over all its element's atoms, and its marks are the means around their 10% and 90% points. Its count includes its share of the bonds, so a formally empty shell has one too.", "What a shell has below the lowest energy that is counted, as in the 2s bands of N, O and F, is left out, so its count can be short.", "Energies are from the valence-band top, and states are counted down to −12 eV. A shell may have gaps between its marks, so its centre is a mean and needn't be a level. Weight in a distant band can pull a mark far out, and the centre too.", "The shares of the highest filled and the lowest empty state are means over any states that are degenerate with them. Those within 0.3 eV can differ, since a flatter band nearby can outweigh that state.", "The rest of the states lies in shells that aren't named, such as most elements' outer s, or in no orbital, as between the atoms. Most metals' empty p shells aren't projected on, so their neighbours' counts and shares take in part of that weight.", "The d shell of Yb is wide enough to take in part of the neighbours' states, so its weight in the filled states can be too high.", "These states are calculated without spin–orbit coupling, which would split W 5d and Yb 4f.", "The remaining notes are on the crystal's structure and ground state.", "r²SCAN binds trivalent Yb too weakly, by about 0.6 eV for each Yb atom beyond its usual error, and divalent YbCl₂ by 0.4, in our tests against measurement. It also puts Yb's filled 4f levels too high, which narrows the gap of a compound of divalent Yb or closes it.", "Beside the open 4f shell of trivalent Ce, Eu or Yb, the gap in r²SCAN usually opens at the 4f levels, and was 4 to 8 times too narrow in our tests on five oxides.", "With spin–orbit coupling a gap in r²SCAN is usually too narrow, so it needn't be nearer the real one than the gap without.", "r²SCAN can choose the wrong magnetic order, or give one to a crystal that really has none."], "caution": "The crystal's structure or ground state is in some doubt; see the notes after the results.", "structure": {"cell": {"a": 4.964, "b": 5.864, "c": 10.839, "beta": 114.73}, "sites": [["Li", "2e", 0, 0.2306, 0.25], ["Yb", "2f", 0.5, 0.8161, 0.25], ["W", "4g", 0.2654, 0.32, 0.0159], ["O", "4g", 0.1552, 0.3936, 0.5976], ["O", "4g", 0.2267, 0.1262, 0.1336], ["O", "4g", 0.2821, 0.1356, 0.8876], ["O", "4g", 0.3466, 0.4071, 0.3881]], "relaxed_in": "r²SCAN", "starting_structure": "a calculated one from the Materials Project"}, "values": {"filled_shells": {"Yb 5d": {"electrons_per_atom": 1.1, "centre_eV": -3.29, "lower_mark_eV": -5.1, "upper_mark_eV": -1.2}, "Yb 4f": {"electrons_per_atom": 13.0, "centre_eV": -1.22, "lower_mark_eV": -2.3, "upper_mark_eV": -0.2}, "W 5d": {"electrons_per_atom": 3.0, "centre_eV": -4.13, "lower_mark_eV": -5.3, "upper_mark_eV": -2.2}, "O 2p": {"electrons_per_atom": 4.8, "centre_eV": -2.39, "lower_mark_eV": -4.9, "upper_mark_eV": -0.6}}, "shares_within_0.3_eV_of_the_valence_band_top_percent": {"Yb 4f": 70, "O 2p": 28, "W 5d": 1, "the rest": 1}, "shares_within_0.3_eV_of_the_conduction_band_bottom_percent": {"Yb 4f": 92, "O 2p": 6, "W 5d": 1, "the rest": 1}, "shares_of_the_highest_filled_state_percent": {"Yb 4f": 54, "O 2p": 44, "the rest": 1}, "shares_of_the_lowest_empty_state_percent": {"Yb 4f": 92, "O 2p": 5, "W 5d": 1, "the rest": 1}}, "ground_state": {"method": "r²SCAN", "program": "our DFT code", "energy_above_hull_meV_per_atom": 0, "magnetic_order": "antiferromagnetic", "kind_of_order_is_decided_in_this_method": false}, "notes_on_the_results": {"notes": ["The remaining notes are on the crystal's structure and ground state.", "The crystal's relaxation moved far from the starting structure.", "The magnetic order is undecided, since the lowest states are too close to rank with confidence.", "A distortion to a lower symmetry strains the crystal by up to 0.6% and shifts atoms by up to 0.03 Å, which is averaged out in the structure that is given."]}, "run_times": {"this_property": ["Our DFT code, r²SCAN single point with density of states (48 atoms, 45 k-points, 396-point k-mesh for the density of states, spin-polarised): 28 min on 16 vCPUs (AMD EPYC)."]}}